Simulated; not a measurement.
{"reaction": "AuMe3(SMe2) → AuMe3 + Me2S", "what": "Loss of SMe2 from (dimethyl sulfide)trimethylgold as a neutral molecule, in the gas", "ligands": {"Me": "methyl", "SMe2": "dimethyl sulfide"}, "about": "Each species is calculated as one uncharged molecule in vacuum, in its lowest form found, whatever its form in a real solid, liquid or vapour. Molecules are chosen to fill series, and some have never been made.", "series": ["Loss of SMe2 from MMe3(SMe2) as a neutral molecule, in the gas", "Loss of L from AuMe3L as a neutral molecule, in the gas"], "method": {"program": "The DFT code, in Gaussian basis sets, with all electrons and scalar relativity (X2C).", "structures": "Shapes, conformers and spins were searched with the learned potential OrbMol-v2. The lowest few of each spin were then relaxed in PBE0-D3(BJ), which also gave the harmonic vibrations. That used x2c-TZVPPall on C and H, and the energies' basis on other atoms.", "energies": "Single points on those structures, each with a search for lower electronic states, in x2c-TZVPPall (quadruple zeta from K on) with added diffuse functions, and with no counterpoise correction. Open shells are unrestricted, and so is a singlet where that lowers it. Each species has the spin that is lowest in ωB97M-V, which is the main method. ωB97M(2) is a double hybrid. Its second-order term can fail badly for a partly filled d shell, above all in the first row.", "CCSD(T)": "On restricted Hartree–Fock orbitals, in x2c-TZVPPall, plus MP2's change on going to x2c-QZVPPall with added diffuse functions. Hf to Hg instead have cc-pwCVTZ-PP and cc-pwCVQZ-PP, with core potentials. The valence is correlated, with any shells just under it, and the rest is frozen. It isn't extrapolated to a complete basis.", "thermal_terms": "An ideal gas at 1 bar, of rigid rotors with PBE0-D3(BJ)'s unscaled harmonic vibrations. The entropy of modes under about 100 cm⁻¹ is damped by Grimme's formula. Only one conformer counts, so entropies and free energies of floppy molecules are rough. All the methods share these terms, and the spin–orbit shift.", "charges_and_bond_orders": "Intrinsic charges and spin populations come from the DFT code's own form of intrinsic atomic orbitals, and bond orders are Wiberg–Mayer indices in similar orbitals.", "spin_orbit_coupling": "Its shift is that of self-consistent two-component PBE0, in a triple-zeta basis with spin–orbit core potentials on heavy atoms. A light degenerate radical has its first-order lowering instead, and a free F, Cl or Br atom has its hydride's shift plus that lowering (an atom's from the DFT code's built-in PBE atom)."}, "check_against_measurements": "On 25 measured binding enthalpies of neutral ligands (mostly CO on transition metals, and amines and ethers on group 13), ωB97M-V is off by a mean of 13 kJ/mol (12%), and misses the marks that were set beforehand. Its changes between like molecules are 52% off, and 23 of the 27 clear ones have the right sign. The other methods' mean errors are PBE0-D3(BJ) 14% (a miss), r²SCAN-D4 17% (a miss), ωB97M(2) 27% (a miss), CCSD(T) 9.9% on 18. CCSD(T)'s leaves out 2 cases with a free Cu atom or opposed spins, withheld by a rule made after this check showed that such values can be far off.", "check_of_the_search": "Of 139 random reactions that were searched again, with 2.5 times the effort and other random starts, 0 of 263 species and 2 of 32 saddles came out over 4 kJ/mol lower. The largest fall in a barrier was 41 kJ/mol (13%). The reaction enthalpies moved by a mean of 0.1 kJ/mol (0.04%). That leaves out 1 whose repeat hadn't ended.", "products_less_reactants": {"enthalpy_at_298_K_kJ_per_mol": {"ωB97M-V": 118.3, "PBE0-D3(BJ)": 120.7, "r²SCAN-D4": 120.6, "ωB97M(2)": 125.5, "CCSD(T)": 116.9}, "agreement": "The 5 values agree on its sign. They span 9 kJ/mol, or 7% of ωB97M-V's.", "its_parts_kJ_per_mol": {"ωB97M-V electronic energy": 127.7, "spin–orbit shift": -1.1, "PBE0-D3(BJ) zero-point energy": -10.2, "heating to 298 K": 1.8}, "PBE0-D3(BJ)_entropy_at_298_K_J_per_mol_K": 176, "ωB97M-V_Gibbs_energy_at_1_bar_kJ_per_mol": {"298 K": 66, "500 K": 31, "700 K": -3}, "D3(BJ)_dispersion's_part_of_PBE0's_value_kJ_per_mol": 20.4}, "the_broken_bond_in_PBE0-D3(BJ)": {"ligand": "SMe2", "distances_Å": {"Au–S": 2.4}, "bond_order": 0.28, "relaxed_force_constant_N_per_m": 109, "ligand's_intrinsic_charge_e": 0.24, "ligand's_Bader_charge_e": 0.25, "electronic_energy_to_part_the_unrelaxed_fragments_kJ_per_mol": 140, "their_relaxation_afterwards_kJ_per_mol": {"the rest": -9, "the ligand": -1}}, "ceilings_on_the_rate": {"method": "A rough ceiling, as no path was searched: the equilibrium constant, times the rate at which the two products would rejoin if every collision of hard spheres 5 Å across did so, and at most kT/h. A barrier to rejoining, a change of spin or the need to line up makes the real rate lower, perhaps by powers of ten. It's the forward rate alone, in the high-pressure limit, so a small molecule at a reactor's pressure can be far slower, and a surface far faster. The rates aren't checked against measurements, and an error of 10 kJ/mol changes one 8-fold at 300 °C. The methods share their entropies, whose error can be tenfold too, and isn't in the spread.", "200 °C": {"log10_of_the_rate_per_s": {"ωB97M-V": 5.8, "PBE0-D3(BJ)": 5.6, "r²SCAN-D4": 5.6, "ωB97M(2)": 5.0, "CCSD(T)": 6.0}, "spread_across_methods_in_powers_of_ten": 0.9, "in_ωB97M-V": {"set_by": "the products' parting", "ΔH_kJ_per_mol": 116, "log10_of_the_prefactor_of_exp(−ΔH/RT)_per_s": 18.6}}, "300 °C": {"log10_of_the_rate_per_s": {"ωB97M-V": 8.0, "PBE0-D3(BJ)": 7.8, "r²SCAN-D4": 7.8, "ωB97M(2)": 7.4, "CCSD(T)": 8.1}, "spread_across_methods_in_powers_of_ten": 0.8, "in_ωB97M-V": {"set_by": "the products' parting", "ΔH_kJ_per_mol": 115, "log10_of_the_prefactor_of_exp(−ΔH/RT)_per_s": 18.5}}, "400 °C": {"log10_of_the_rate_per_s": {"ωB97M-V": 9.5, "PBE0-D3(BJ)": 9.4, "r²SCAN-D4": 9.4, "ωB97M(2)": 9.0, "CCSD(T)": 9.6}, "spread_across_methods_in_powers_of_ten": 0.7, "in_ωB97M-V": {"set_by": "the products' parting", "ΔH_kJ_per_mol": 113, "log10_of_the_prefactor_of_exp(−ΔH/RT)_per_s": 18.3}}}, "species": [{"species": "AuMe3(SMe2)", "name": "(dimethyl sulfide)trimethylgold", "formula": "C5H15AuS", "spin": "singlet", "spins_tried": ["singlet", "triplet"], "starts_relaxed": {"by the learned potential": 46, "by DFT, until clearly higher": 5}, "in_PBE0-D3(BJ)": {"bonds_to_the_centre": [{"ligand": "Me", "count": 2, "distances_Å": {"Au–C": 2.108}, "bond_order": 0.49, "relaxed_force_constant_N_per_m": 208, "ligand's_intrinsic_charge_e": -0.46}, {"ligand": "Me", "count": 1, "distances_Å": {"Au–C": 2.038}, "bond_order": 0.67, "relaxed_force_constant_N_per_m": 257, "ligand's_intrinsic_charge_e": -0.23}, {"ligand": "SMe2", "count": 1, "distances_Å": {"Au–S": 2.4}, "bond_order": 0.28, "relaxed_force_constant_N_per_m": 109, "ligand's_intrinsic_charge_e": 0.24}], "angles_degrees": {"C–Au–C": [88, 89, 177], "C–Au–S": [88, 95, 177]}, "centre's_charge_e": {"intrinsic": 0.91, "Bader": 0.41}, "dipole_moment_D": 4.43, "highest_filled_level_eV": -6.19, "orbital_gap_eV": 5.74, "zero_point_energy_kJ_per_mol": 491.2, "entropy_at_298_K_J_per_mol_K": 481, "strongest_harmonic_infrared_bands_[cm⁻¹,km/mol]": [[507, 53], [3021, 100], [3056, 41], [3097, 61], [3126, 62]], "atoms_Å": "Au 0.000 0.000 0.000; C 1.594 1.379 0.032; H 1.202 2.396 0.080; H 2.209 1.219 0.922; H 2.241 1.318 -0.849; C -0.955 1.126 1.406; H -1.303 0.473 2.205; H -0.289 1.889 1.803; H -1.816 1.595 0.930; C -1.641 -1.313 0.033; H -1.353 -2.275 0.470; H -2.021 -1.503 -0.975; H -2.463 -0.913 0.627; C 2.714 -1.717 -0.786; S 1.216 -1.241 -1.655; C 0.482 -2.860 -1.891; H 2.468 -2.278 0.114; H 3.228 -0.798 -0.513; H 3.342 -2.312 -1.448; H -0.478 -2.712 -2.382; H 0.321 -3.354 -0.934; H 1.131 -3.457 -2.531"}}, {"species": "AuMe3", "name": "trimethylgold", "formula": "C3H9Au", "spin": "singlet", "spins_tried": ["singlet", "triplet"], "starts_relaxed": {"by the learned potential": 22, "by DFT, until clearly higher": 2}, "in_PBE0-D3(BJ)": {"bonds_to_the_centre": [{"ligand": "Me", "count": 2, "distances_Å": {"Au–C": 2.084}, "bond_order": 0.49, "relaxed_force_constant_N_per_m": 219, "ligand's_intrinsic_charge_e": -0.46}, {"ligand": "Me", "count": 1, "distances_Å": {"Au–C": 2.013}, "bond_order": 0.89, "relaxed_force_constant_N_per_m": 255, "ligand's_intrinsic_charge_e": 0.02}], "angles_degrees": {"C–Au–C": [90, 94, 176]}, "centre's_charge_e": {"intrinsic": 0.9, "Bader": 0.42}, "dipole_moment_D": 0.74, "highest_filled_level_eV": -6.49, "orbital_gap_eV": 3.96, "zero_point_energy_kJ_per_mol": 282.2, "entropy_at_298_K_J_per_mol_K": 374, "strongest_harmonic_infrared_bands_[cm⁻¹,km/mol]": [[505, 136], [3008, 46], [3087, 36], [3092, 36], [3118, 40]], "atoms_Å": "Au 0.000 0.000 0.000; C -0.907 1.196 1.446; H -0.396 1.160 2.411; H -0.978 2.241 1.136; H -1.928 0.822 1.597; C 1.737 0.982 0.265; H 1.510 2.037 0.142; H 2.047 0.755 1.282; H 2.440 0.614 -0.476; C 0.785 -1.257 -1.460; H 1.640 -1.835 -1.098; H 1.098 -0.709 -2.353; H 0.007 -1.970 -1.762"}}, {"species": "Me2S", "name": "dimethyl sulfide", "formula": "C2H6S", "smiles": "CSC", "spin": "singlet"}], "run_times": ["search over shapes, conformers and spins, with the learned potential OrbMol-v2, 3 runs (9 to 22 atoms): 14 to 255 s each on 4 vCPUs (AMD EPYC).", "PBE0-D3(BJ) relaxations and vibrations, in the DFT code, 2 runs (13 to 22 atoms): 143 to 502 s each on 8 vCPUs (AMD EPYC).", "single points in four functionals, with PBE0's charges and bond orders, in the DFT code, 2 runs (13 to 22 atoms): 111 to 218 s each on 8 vCPUs (AMD EPYC).", "PBE0-D3(BJ) relaxations and vibrations, in the DFT code (9 atoms): 12 s on 4 vCPUs (AMD EPYC).", "single points in four functionals, with PBE0's charges and bond orders, in the DFT code (9 atoms): 29 s on 4 vCPUs (AMD EPYC).", "PBE0 single points without and with spin–orbit coupling, in the DFT code (22 atoms): 25 s on 8 vCPUs (AMD EPYC).", "CCSD(T) in a triple-zeta basis, and MP2 in a quadruple-zeta one, in the DFT code (22 atoms): 499 s on 32 vCPUs (AMD EPYC).", "PBE0 single points without and with spin–orbit coupling, in the DFT code, 2 runs (9 to 13 atoms): 4 to 10 s each on 4 vCPUs (AMD EPYC).", "CCSD(T) in a triple-zeta basis, and MP2 in a quadruple-zeta one, in the DFT code (13 atoms): 94 s on 16 vCPUs (AMD EPYC).", "CCSD(T) in a triple-zeta basis, and MP2 in a quadruple-zeta one, in the DFT code (9 atoms): 10 s on 8 vCPUs (AMD EPYC).", "PBE0-D3(BJ) single points of the two unrelaxed fragments, in the DFT code (13 atoms): 8 s on 8 vCPUs (AMD EPYC)."]}